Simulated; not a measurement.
{"material": "amorphous SiTiO₄ on InGaP₂", "family": "amorphous insulators on silicon, germanium and other cubic channels", "design": {"channel": "InGaP2", "host": "Si", "guest": "Ti", "share": 0.5, "nitrogen": 0}, "what": "one cell of amorphous SiTiO₄", "formula": "Ti18O72Si18", "method": "Quenched from the melt with the learned potential PET-MAD, which also gave the vibrations, and relaxed with its cell in r²SCAN (our DFT code). The gap with vibrations is from one snapshot, so its difference from the gap at rest is noisy. A gap is at Γ. It passes over one filled level for every 20 anions, and up to as many empty ones that are spread over fewer than ten atoms. The optical permittivity is from r²SCAN in VASP.", "check_against_measurements": {"summary": "This method failed its check, against internal photoemission from one group on 12 channels and photoemission from seven groups on silicon. Between channels, a change in the insulator's conduction edge over the channel's valence edge was 0.68 eV off (root mean square), where 0.5 was allowed and predicting no change gives 0.70. A change of insulator was 0.69 eV off for electrons, against 0.64, and 0.87 for holes, against 0.92. Without silica, both were about twice as far off as predicting no change. Against internal photoemission, the conduction edges of insulators other than silica lay 0.5 eV too low on silicon, on average, and 0.5 eV too high on germanium. Barriers for holes were 0.7 eV too high on average, and Al₂O₃'s and HfO₂'s on silicon 0.9 to 2.3 eV too high. Nine of the alloy channels weren't compared, SiGe among them. The channel's gap, which the barrier for electrons subtracts, is unchecked, as are the density, the permittivity and the bonds.", "properties": {}}, "caveats": ["By our own rule, a cell is partly crystallised if its cations' strongest Bragg peak is over half a perfect crystal's. Glassy ones have 0.15 to 0.4 of it, and some lie between.", "The hybrid's gaps of these glasses can miss those of real films by about 2 eV either way. Silica's is 9.9 eV against a measured 8.9 (Afanas'ev and Stesmans, 2000)."], "quench_ps": 13.8, "partly_crystallised": false, "density_g_cm3": 2.595, "optical_permittivity_zz": 2.898, "gap_ev": {"r2scan": 3.753, "hse06": 5.182, "dielectric_dependent_pbe0": 6.914, "dielectric_dependent_pbe0_with_vibrations": 6.454}, "cations": {"Si": {"anions_around": 4.0, "median_bond_angstrom": 1.622}, "Ti": {"anions_around": 4.667, "median_bond_angstrom": 1.836}}, "largest_force_left_ev_angstrom": 0.051, "structure_from_learned_potential": {"lattice_angstrom": [[11.811, 0.0, 0.0], [0.0, 11.811, 0.0], [0.0, 0.0, 11.811]], "sites_fractional": [["O", 0.9474, 0.4137, 0.5122], ["Si", 0.9776, 0.7651, 0.1267], ["O", 0.1089, 0.6678, 0.6224], ["O", 0.0647, 0.3086, 0.8807], ["Ti", 0.363, 0.722, 0.0886], ["Si", 0.2137, 0.2262, 0.6729], ["O", 0.6956, 0.3754, 0.0905], ["O", 0.8582, 0.9461, 0.3788], ["Si", 0.0261, 0.1142, 0.0742], ["O", 0.519, 0.7457, 0.0539], ["O", 0.5335, 0.6574, 0.4115], ["O", 0.6394, 0.7965, 0.2594], ["Ti", 0.5922, 0.3921, 0.633], ["O", 0.8558, 0.83, 0.1395], ["O", 0.6657, 0.846, 0.5367], ["O", 0.0436, 0.815, 0.2382], ["Si", 0.6419, 0.6769, 0.3276], ["Si", 0.7545, 0.7377, 0.5344], ["O", 0.5236, 0.9781, 0.3695], ["O", 0.8343, 0.2136, 0.5685], ["O", 0.8397, 0.3252, 0.8675], ["O", 0.2508, 0.3379, 0.7488], ["O", 0.8299, 0.2995, 0.3619], ["O", 0.4813, 0.885, 0.8366], ["O", 0.4739, 0.4615, 0.0557], ["Si", 0.3294, 0.1651, 0.4422], ["Ti", 0.0302, 0.6121, 0.7429], ["O", 0.7301, 0.0833, 0.7102], ["O", 0.1559, 0.4751, 0.5166], ["O", 0.53, 0.0374, 0.6262], ["O", 0.4809, 0.4884, 0.5831], ["O", 0.1877, 0.8702, 0.8424], ["O", 0.5404, 0.9752, 0.0361], ["Ti", 0.1732, 0.7524, 0.9388], ["Ti", 0.5965, 0.0978, 0.3024], ["Ti", 0.5919, 0.4598, 0.1582], ["O", 0.2354, 0.8242, 0.3447], ["O", 0.0536, 0.8848, 0.4534], ["O", 0.6768, 0.3607, 0.5094], ["O", 0.8778, 0.7953, 0.5495], ["Ti", 0.2094, 0.0204, 0.8767], ["O", 0.9367, 0.1545, 0.7609], ["Si", 0.4836, 0.9987, 0.9145], ["O", 0.6506, 0.5817, 0.2287], ["O", 0.4595, 0.2, 0.4088], ["O", 0.5678, 0.2484, 0.6862], ["O", 0.5236, 0.3943, 0.2802], ["O", 0.3152, 0.5835, 0.1363], ["Ti", 0.8049, 0.4178, 0.9877], ["Si", 0.9392, 0.3784, 0.3786], ["O", 0.6132, 0.6813, 0.8411], ["Ti", 0.5431, 0.9289, 0.5208], ["Ti", 0.1654, 0.4179, 0.8501], ["Si", 0.3387, 0.4597, 0.0798], ["O", 0.0327, 0.7829, 0.0024], ["O", 0.3017, 0.1932, 0.5725], ["Ti", 0.447, 0.6329, 0.5421], ["Ti", 0.1579, 0.31, 0.2368], ["O", 0.5092, 0.1755, 0.1989], ["Si", 0.7537, 0.2569, 0.4667], ["O", 0.4442, 0.6999, 0.6838], ["O", 0.8898, 0.6432, 0.7696], ["Ti", 0.8399, 0.9573, 0.2265], ["Ti", 0.4268, 0.2806, 0.2714], ["O", 0.9349, 0.169, 0.9879], ["O", 0.234, 0.7997, 0.0727], ["O", 0.4142, 0.8464, 0.2105], ["Ti", 0.5556, 0.8603, 0.1438], ["Si", 0.9253, 0.9119, 0.4951], ["O", 0.0495, 0.4573, 0.7109], ["O", 0.3155, 0.3541, 0.1696], ["Si", 0.1031, 0.7967, 0.3594], ["O", 0.2715, 0.2492, 0.346], ["O", 0.1131, 0.0439, 0.9935], ["O", 0.6721, 0.4625, 0.7396], ["Ti", 0.7296, 0.6002, 0.7831], ["Si", 0.5961, 0.1184, 0.7174], ["O", 0.3429, 0.6959, 0.9272], ["Si", 0.9877, 0.5006, 0.1739], ["Si", 0.9437, 0.2381, 0.87], ["Si", 0.063, 0.3997, 0.5839], ["O", 0.301, 0.6337, 0.4985], ["O", 0.9268, 0.4853, 0.2962], ["O", 0.1275, 0.5999, 0.8658], ["O", 0.0515, 0.3063, 0.3471], ["Si", 0.1674, 0.6129, 0.5102], ["O", 0.1943, 0.1183, 0.7551], ["O", 0.0986, 0.6661, 0.403], ["Ti", 0.4714, 0.7334, 0.8301], ["O", 0.7524, 0.6793, 0.4097], ["O", 0.4189, 0.8421, 0.4966], ["O", 0.5514, 0.0947, 0.8442], ["O", 0.9511, 0.0457, 0.1667], ["Si", 0.8541, 0.1132, 0.6586], ["O", 0.9149, 0.0092, 0.5918], ["O", 0.3509, 0.0377, 0.9281], ["O", 0.6951, 0.0161, 0.2118], ["O", 0.9744, 0.6308, 0.143], ["O", 0.6836, 0.1513, 0.4145], ["O", 0.7705, 0.5492, 0.9331], ["O", 0.7166, 0.6538, 0.6317], ["Ti", 0.363, 0.8991, 0.3609], ["O", 0.1004, 0.27, 0.6051], ["O", 0.1157, 0.4506, 0.186], ["O", 0.1048, 0.2063, 0.1406], ["O", 0.9305, 0.4267, 0.0748], ["O", 0.2616, 0.4337, 0.9686], ["O", 0.3044, 0.0361, 0.406]]}, "structure_after_r2scan": {"lattice_angstrom": [[12.345, 0.298, -0.094], [0.298, 11.749, -0.277], [-0.094, -0.277, 11.129]], "sites_fractional": [["O", 0.9306, 0.375, 0.5149], ["Si", 0.9981, 0.7653, 0.1338], ["O", 0.0918, 0.6504, 0.6202], ["O", 0.0655, 0.3186, 0.8893], ["Ti", 0.3587, 0.7172, 0.0829], ["Si", 0.2085, 0.2115, 0.6728], ["O", 0.6981, 0.3723, 0.094], ["O", 0.8743, 0.9728, 0.3778], ["Si", 0.0552, 0.1216, 0.074], ["O", 0.4967, 0.761, 0.0338], ["O", 0.4929, 0.6643, 0.4148], ["O", 0.6163, 0.7641, 0.2523], ["Ti", 0.615, 0.3975, 0.636], ["O", 0.891, 0.8527, 0.1387], ["O", 0.6644, 0.8924, 0.4992], ["O", 0.0805, 0.8146, 0.2387], ["Si", 0.607, 0.6582, 0.342], ["Si", 0.7309, 0.7735, 0.5372], ["O", 0.5492, 0.9846, 0.2837], ["O", 0.8109, 0.1786, 0.5548], ["O", 0.8447, 0.3327, 0.8752], ["O", 0.2443, 0.3295, 0.7431], ["O", 0.8163, 0.2727, 0.3449], ["O", 0.5146, 0.8816, 0.8416], ["O", 0.472, 0.4398, 0.0718], ["Si", 0.3149, 0.1532, 0.4351], ["Ti", 0.0203, 0.5995, 0.7454], ["O", 0.7477, 0.0955, 0.752], ["O", 0.1246, 0.4527, 0.495], ["O", 0.574, 0.0894, 0.6126], ["O", 0.4939, 0.4849, 0.6046], ["O", 0.1964, 0.8602, 0.8267], ["O", 0.5492, 0.993, 0.0589], ["Ti", 0.1829, 0.7441, 0.9252], ["Ti", 0.6149, 0.0967, 0.2087], ["Ti", 0.5808, 0.4138, 0.1806], ["O", 0.2425, 0.8118, 0.4053], ["O", 0.0466, 0.8684, 0.4701], ["O", 0.6587, 0.3305, 0.4944], ["O", 0.8579, 0.7955, 0.5182], ["Ti", 0.2263, 0.0071, 0.8756], ["O", 0.945, 0.1731, 0.7497], ["Si", 0.4976, 0.0002, 0.9196], ["O", 0.6238, 0.546, 0.2533], ["O", 0.4421, 0.1683, 0.4054], ["O", 0.6074, 0.2796, 0.7369], ["O", 0.4865, 0.4067, 0.33], ["O", 0.3192, 0.5841, 0.1435], ["Ti", 0.7972, 0.433, 0.9952], ["Si", 0.9197, 0.3512, 0.3698], ["O", 0.5847, 0.6411, 0.8315], ["Ti", 0.5709, 0.0095, 0.4698], ["Ti", 0.1666, 0.4164, 0.8547], ["Si", 0.3411, 0.4537, 0.0912], ["O", 0.0477, 0.7582, 0.0001], ["O", 0.2974, 0.1596, 0.5775], ["Ti", 0.4264, 0.6137, 0.5504], ["Ti", 0.1547, 0.3185, 0.2488], ["O", 0.5378, 0.2358, 0.1904], ["Si", 0.7376, 0.2254, 0.4458], ["O", 0.4243, 0.7128, 0.6768], ["O", 0.887, 0.6452, 0.7718], ["Ti", 0.877, 0.99, 0.2172], ["Ti", 0.4186, 0.2883, 0.2929], ["O", 0.9579, 0.1696, 0.9884], ["O", 0.238, 0.8043, 0.0659], ["O", 0.3987, 0.8333, 0.2194], ["Ti", 0.5348, 0.8567, 0.1616], ["Si", 0.9217, 0.9085, 0.4959], ["O", 0.039, 0.4445, 0.7077], ["O", 0.3105, 0.3575, 0.185], ["Si", 0.1162, 0.7879, 0.3749], ["O", 0.2647, 0.2649, 0.3672], ["O", 0.1341, 0.0327, 0.9969], ["O", 0.7191, 0.4913, 0.6872], ["Ti", 0.7314, 0.6204, 0.778], ["Si", 0.6207, 0.1415, 0.7403], ["O", 0.3375, 0.6809, 0.9148], ["Si", 0.9777, 0.5084, 0.1913], ["Si", 0.9526, 0.2502, 0.8742], ["Si", 0.0496, 0.377, 0.5759], ["O", 0.285, 0.5862, 0.518], ["O", 0.9081, 0.4714, 0.3054], ["O", 0.1324, 0.5853, 0.8613], ["O", 0.0323, 0.2852, 0.3277], ["Si", 0.1555, 0.5863, 0.5067], ["O", 0.1911, 0.1116, 0.7643], ["O", 0.1079, 0.6522, 0.3915], ["Ti", 0.4716, 0.7337, 0.8357], ["O", 0.7027, 0.6696, 0.4416], ["O", 0.4438, 0.9321, 0.4797], ["O", 0.555, 0.101, 0.8542], ["O", 0.9968, 0.0623, 0.1816], ["Si", 0.8535, 0.1093, 0.6695], ["O", 0.911, 0.9916, 0.6159], ["O", 0.3658, 0.0252, 0.9276], ["O", 0.7509, 0.0618, 0.163], ["O", 0.9648, 0.6431, 0.1767], ["O", 0.6643, 0.127, 0.3811], ["O", 0.7582, 0.5637, 0.9347], ["O", 0.706, 0.7389, 0.6707], ["Ti", 0.3457, 0.9027, 0.3661], ["O", 0.1019, 0.2503, 0.5934], ["O", 0.1031, 0.4594, 0.2059], ["O", 0.135, 0.2189, 0.1257], ["O", 0.9257, 0.4467, 0.0734], ["O", 0.268, 0.4274, 0.9724], ["O", 0.2726, 0.0405, 0.3626]]}, "run_times": ["r²SCAN and HSE06 on the channel's crystal in our DFT code (8 atoms): 85 s on 16 vCPUs (Intel Xeon).", "melt, quench and vibrations of the glass with PET-MAD, 6 runs (108 atoms): 1,523 to 1,794 s each on 4 vCPUs (AMD EPYC).", "r²SCAN relaxation of the glass in our DFT code, 6 runs (108 atoms): 120 to 545 s each on 16 vCPUs (AMD EPYC, Intel Xeon).", "levels of the glass in our DFT code, once with HSE06 and twice with dielectric-dependent PBE0, 6 runs (108 atoms): 301 to 599 s each on 16 vCPUs (AMD EPYC, Intel Xeon).", "melt and quench of the insulator on the channel with PET-MAD, 10 runs (238 atoms): 766 to 1,601 s each on 16 vCPUs (AMD EPYC, Intel Xeon).", "r²SCAN relaxation of the stack in our DFT code, 10 runs (238 atoms): 201 to 669 s each on 16 vCPUs (AMD EPYC, Intel Xeon)."]}